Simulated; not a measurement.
{"formula": "K2HgZn2Br6", "space_group": "P-1", "property": "electric field gradients and quadrupole couplings", "method": {"name": "r²SCAN+rVV10", "program": "dft", "known_error": "These runs use's own PAW data, which differ from the ground state's."}, "notes": ["The gradients are for atoms at rest. Vzz is the tensor's principal value of largest size. A coupling is the size of eQVzz/h, for the isotope's tabulated quadrupole moment Q (Stone, IAEA, INDC(NDS)-0833, 2021). A site's number counts its element's sites in the structure's order.", "Spin–orbit coupling is left out, which can move the gradients at and beside Hg. In our tests it moved some heavy elements' by next to nothing, and Bi's in Bi₂Se₃ by over half.", "We haven't compared a gradient at Hg with measurement, so the known error doesn't cover it.", "The remaining notes are on the crystal's structure and ground state.", "The gap of a halide in r²SCAN+rVV10 is typically 25 to 35% too narrow, by our tests."], "caution": "Some of these results are doubtful; see the notes after them.", "structure": {"cell": {"a": 6.021, "b": 7.056, "c": 9.069, "alpha": 68.47, "beta": 91.34, "gamma": 86.13}, "sites": [["K", "2i", 0.222, 0.2307, 0.252], ["Hg", "1a", 0, 0, 0], ["Zn", "2i", 0.3473, 0.3567, 0.6501], ["Br", "2i", 0.2715, 0.4717, 0.8581], ["Br", "2i", 0.2406, 0.6233, 0.3852], ["Br", "2i", 0.2778, 0.0326, 0.6477]], "relaxed_in": "r²SCAN+rVV10", "starting_structure": "a calculated one from the Alexandria database"}, "values": {"sites": {"K": {"Vzz_1e21_V_per_m2": 0.86, "asymmetry": 0.73, "isotope": "39K", "quadrupole_coupling_size_MHz": 1.25, "highest_NQR_line_MHz": 0.681}, "Hg": {"Vzz_1e21_V_per_m2": -7.37, "asymmetry": 0.81, "Vzz_axis": "at 88° to its shortest bond (to K)", "isotope": "201Hg", "quadrupole_coupling_size_MHz": 69.0, "highest_NQR_line_MHz": 38.1}, "Zn": {"Vzz_1e21_V_per_m2": -5.5, "asymmetry": 0.79, "isotope": "67Zn", "quadrupole_coupling_size_MHz": 16.2, "highest_NQR_line_MHz": 4.44}, "Br1": {"Vzz_1e21_V_per_m2": 26.3, "asymmetry": 0.04, "isotope": "79Br", "quadrupole_coupling_size_MHz": 196, "highest_NQR_line_MHz": 98.1}, "Br2": {"Vzz_1e21_V_per_m2": -18.2, "asymmetry": 0.29, "isotope": "79Br", "quadrupole_coupling_size_MHz": 136, "highest_NQR_line_MHz": 68.9}, "Br3": {"Vzz_1e21_V_per_m2": 25.2, "asymmetry": 0.1, "isotope": "79Br", "quadrupole_coupling_size_MHz": 188, "highest_NQR_line_MHz": 94.3}}}, "ground_state": {"method": "r²SCAN+rVV10", "program": "dft", "energy_above_hull_meV_per_atom": 61, "magnetic_order": "none"}, "notes_on_the_results": {"notes": ["Where the asymmetry is near 1, Vzz's sign and axis say little.", "The remaining notes are on the crystal's structure and ground state.", "The crystal's relaxation moved far from the starting structure."]}, "run_times": {"this_property": ["r²SCAN+rVV10 single point with electric field gradients (11 atoms, 120 k-points): 27 s on 4 vCPUs (Intel Xeon)."]}}